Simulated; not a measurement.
{"formula": "MgSnF6", "space_group": "R-3", "property": "dielectric response", "method": {"name": "r²SCAN perturbation theory, at 0 K", "program": "dft", "known_error": "In our tests against measurements, in r²SCAN, electronic permittivities of main-group and closed-shell compounds were typically 4% too high (65 crystals), and static ones under 20 were 4% off (85, mostly measured at room temperature)."}, "notes": ["The indices and the reflectance, at normal incidence, hold well below the gap and above the vibrations, and the polarisability is by Clausius and Mossotti's relation. A single permittivity is a mean over directions, and the single index and the reflectance follow from the mean electronic permittivity. The principal indices are listed lowest first, and the birefringence is their spread.", "Tensors have x along a and y in the plane of a and b, and a Born tensor is that of the atom at its site's listed position, with a row for each direction of the field.", "The listed frequencies are harmonic, at Γ and transverse, with each degenerate set given once. Stability away from Γ wasn't calculated.", "The values leave out spin–orbit coupling.", "The remaining notes are on the crystal's structure and ground state.", "The gap of a halide in r²SCAN is typically 25 to 35% too narrow, by our tests."], "caution": "The crystal's structure or ground state is in some doubt; see the notes after the results.", "values": {"static_permittivity": 4.81, "electronic_permittivity": 2.02, "ionic_permittivity": 2.78, "refractive_index": 1.42, "principal_refractive_indices": [1.421, 1.421, 1.424], "birefringence": 0.003, "reflectance_below_the_gap": 0.03, "electronic_polarisability_Å3_per_formula_unit": 6.5, "static_permittivity_tensor": [[4.67, 0, 0], [0, 4.67, 0], [0, 0, 5.08]], "electronic_permittivity_tensor": [[2.02, 0, 0], [0, 2.02, 0], [0, 0, 2.03]], "born_charges_e": [{"site": "Mg", "mean": 2.21, "tensor": [[2.17, 0.22, 0], [-0.22, 2.17, 0], [0, 0, 2.29]]}, {"site": "Sn", "mean": 3.68, "tensor": [[3.68, -0.11, 0], [0.11, 3.68, 0], [0, 0, 3.67]]}, {"site": "F", "mean": -0.98, "tensor": [[-1.15, -0.2, 0.37], [-0.16, -0.8, 0.16], [0.36, 0.17, -0.99]]}], "infrared_active_frequencies_cm-1": [163, 199, 213, 221, 374, 382, 580, 583], "permittivity_that_each_adds": [0.22, 0.1, 0.66, 0.91, 0.33, 0.08, 0.18, 0.31], "other_optical_frequencies_cm-1": [112, 185, 267, 283, 487, 627], "highest_polar_longitudinal_frequency_cm-1": 667}, "structure": {"cell": {"a": 5.194, "c": 13.744}, "sites": [["Mg", "3a", 0, 0, 0], ["Sn", "3b", 0, 0, 0.5], ["F", "18f", -0.0006, 0.3875, 0.7503]], "relaxed_in": "r²SCAN", "starting_structure": "a calculated one from the Materials Project"}, "ground_state": {"method": "r²SCAN", "program": "dft", "energy_above_hull_meV_per_atom": 0, "magnetic_order": "none"}, "notes_on_the_results": {"notes": ["Of the 2.78 that the ions add to the mean permittivity, 0.91 comes from the vibration at 221 cm⁻¹ (kinetic energy 58% F, 26% Sn and 16% Mg), 0.66 from that at 213 cm⁻¹ (76% F, 13% Sn and 11% Mg) and 0.33 from that at 374 cm⁻¹ (71% Mg, 15% F and 14% Sn). The lowest vibration that adds 0.1 or more is at 163 cm⁻¹ (97% F), and adds 0.22. The polar vibrations' mean frequency, weighted by what each adds and taken over inverse squares, is 240 cm⁻¹.", "The lowest optical vibration's kinetic energy is 100% F, and the highest one's 100% F.", "The structure's symmetry forbids piezoelectricity.", "The remaining notes are on the crystal's structure and ground state.", "Learned potentials relaxed some other structures of this formula and put them higher, and DFT didn't calculate them, so one may still be lower."]}, "run_times": {"this_property": ["r²SCAN DFPT Γ-point phonons, permittivity and Born charges with their ground state (8 atoms, 98 k-points, further k-points of its own for the field's response): 13 s on 16 vCPUs (AMD EPYC)."]}}